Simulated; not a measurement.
{"formula": "SbSI", "space_group": "Pnma", "property": "relaxed structure and ground state", "method": {"name": "r²SCAN", "program": "VASP 6.6.1", "in_general": "The crystal is relaxed with density functional theory in VASP, a plane-wave PAW code, using r²SCAN, a meta-GGA functional, with spin. DFT starts from a learned potential's guess (PET-MAD or PET-OMat) where that lies near the starting structure, and from the starting structure too where the guess goes far. A few collinear magnetic orders are tried wherever a moment survives, and the relaxation keeps the starting symmetry unless such an order lowers it. All this is at 0 K, for perfectly ordered crystals, without zero-point energy, spin–orbit coupling, a Hubbard U or long-range dispersion forces. VASP gives the energies, forces and stresses, and our own optimiser moves the atoms and the cell, with the stress corrected for the finite cutoff.", "caveats": ["Spin–orbit coupling, which is left out, may narrow this gap. In our tests on 207 iodides, pooled over methods from PBE and r²SCAN to hybrids and G₀W₀, it took 0.2 eV off the gap in the median, and up to 0.5."]}, "structure": {"cell": {"a": 8.854, "b": 4.112, "c": 10.555}, "sites": [["Sb", "4c", 0.1073, 0.25, 0.1241], ["S", "4c", 0.3473, 0.25, 0.4611], ["I", "4c", 0.0165, 0.25, 0.6801]], "relaxed_in": "r²SCAN", "starting_structure": "a measured one from the Crystallography Open Database", "before_relaxation": {"space_group": "Pnma", "cell": {"a": 8.52, "b": 4.1, "c": 10.13}, "sites": [["Sb", "4c", 0.1189, 0.25, 0.1243], ["S", "4c", 0.3404, 0.25, 0.4502], ["I", "4c", 0.008, 0.25, 0.6724]]}}, "values": {"volume_Å3_per_atom": 32.02, "density_g_per_cm3": 4.85, "formation_energy_eV_per_atom": -0.368, "cohesive_energy_eV_per_atom": 2.6, "band_gap_eV": 1.93, "least_direct_gap_eV": 2.04, "magnetic_order": "none"}, "measured": ["Measured at an unlisted temperature: a = 8.520 Å, b = 4.100 Å and c = 10.130 Å (Kikuchi et al., Journal of the Physical Society of Japan 23, 337, 1967; COD 1537520). The relaxed volume is 8.6% larger. In the measured cell, the relaxed fractional coordinates put every atom within 0.13 Å of its measured place."], "notes_on_the_results": {"notes": ["Relaxed SbSI: space group Pnma, 12 atoms in the primitive cell, 32.02 Å³ per atom, 4.85 g/cm³", "Neighbours: Sb has 3 S (1 at 2.47 and 2 at 2.71 Å) and 2 I at 3.11 Å. S has 3 Sb (1 at 2.47 and 2 at 2.71 Å). I has 2 Sb at 3.11 Å (83° apart). The shortest Sb–Sb distance is 3.83 Å.", "The strongest bonds, judged by their lengths, form chains, and the shortest contact between those is S–I at 3.73 Å.", "Formation energy: −0.368 eV per atom, from rhombohedral Sb (space group R-3m), orthorhombic S₈ (space group Fddd) and solid I₂ (space group Cmce).", "Magnetism: no moments survive from a start with parallel spins.", "Band gap (r²SCAN): 1.93 eV, indirect, from a point near k = (0.47, 0.14, 0) to the zone-boundary point k = (0.5, 0, 0.5). The least direct gap is 2.04 eV, at a point near k = (0.22, 0, 0.33). Spin–orbit coupling, which is left out, may narrow this gap. In our tests on 207 iodides, pooled over methods from PBE and r²SCAN to hybrids and G₀W₀, it took 0.2 eV off the gap in the median, and up to 0.5. Here k is in the reciprocal axes of the conventional cell."]}, "run_times": {"this_calculation": ["VASP, r²SCAN single point (12 atoms, 16 k-points, spin-polarised, light settings): 4.0 min on 4 vCPUs (AMD EPYC).", "The learned potential PET-OMat, finite-difference Hessian to precondition DFT's relaxation, 2 runs (12 atoms): 8 s each on 4 vCPUs.", "VASP, r²SCAN relaxation (12 atoms, 16 k-points, 6 steps): 15 min on 4 vCPUs (AMD EPYC).", "VASP, r²SCAN relaxation (12 atoms, 60 k-points, 3 steps): 6.9 min on 16 vCPUs (AMD EPYC).", "VASP, r²SCAN single point with band energies (12 atoms, 36 k-points, bands at 154 k-points): 6.9 min on 16 vCPUs (AMD EPYC).", "Together these used 5.0 vCPU-hours."]}}